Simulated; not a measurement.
{"material": "amorphous Si₀.₇Ba₀.₃O₁.₀₃N₀.₄₄ on monolayer MoSe₂", "family": "amorphous insulators on monolayer channels", "design": {"channel": "MoSe2", "host": "Si", "guest": "Ba", "share": 0.3, "nitrogen": 0.3}, "what": "one periodic stack of amorphous Si₀.₇Ba₀.₃O₁.₀₃N₀.₄₄ and monolayer MoSe₂, with two interfaces", "formula": "Ba16Mo12H8N24O58Se24Si37", "method": "A stack is periodic, with one perfect trigonal prismatic sheet of 12 formula units between the two faces of a film of the insulator. The film was melted and quenched alone by the learned potential PET-MAD, with every mass set to 25 u, and four hydrogens on each face, which extra anions balance (two H₂O in an oxide). Restraints kept it within 21 Å, the anions apart, and each hydrogen on an anion near its face. That potential, with D3's dispersion, laid the sheet on the film and set the stack's height. Then r²SCAN+rVV10 relaxed its atoms for up to about eight steps at Γ, and r²SCAN at one other k-point lined up the sheet and the film's middle by the potentials at their atoms. The insulator's edges are medians over 6 cells of the glass alone, which PET-MAD quenched and r²SCAN relaxed. They are from PBE0 with 1/ε∞ of exact exchange, in one snapshot of PET-MAD's zero-point and 300 K vibrations. The sheet is cut from the 2H crystal, as r²SCAN+rVV10 relaxes that. Its edges are the free sheet's in HSE06, each moved as spin–orbit coupling moves r²SCAN's. The code is our DFT code, but for the crystal, the spin–orbit shifts and the glass's ε∞, which are VASP's.", "check_against_measurements": {"summary": "This method failed its check, against 20 barriers for holes by photoemission on MoS₂ and WS₂ of one or more layers. A change of insulator was 1.31 eV off (root mean square), where 0.5 was allowed and predicting no change gives 1.28. The values were 1.0 eV off, and the worst, one each of TiO₂ and ZnO, 2.5 eV. Three changes of channel on silica were 0.95 eV off, against 0.57. Six conduction edges by internal photoemission were from 0.4 eV too low to 1.4 eV too high. These figures are from before hydrogen was tethered to the anions in the melt. The channel's gap, which the barrier for electrons subtracts, is unchecked, as are the density, the permittivity and the bonds.", "properties": {}}, "caveats": ["The barriers rest on the dipoles of the film's faces, which the potential and the assumed amount of hydrogen set, and the standard errors leave that out. The potential feels no long-range field, and nothing keeps a film unpolarised. So a stack's barriers are for the film's middle, between faces whose own can differ by 2 eV. An insulator that is grown on a sheet may meet it quite differently, and its screening of the sheet's gap isn't included.", "A stack has a gap if r²SCAN gives it over 0.3 eV at its one k-point. The others are averaged in, and the mean is unsound if they are the majority.", "By our own rule, a cell is partly crystallised if its cations' strongest Bragg peak is over half a perfect crystal's. Glassy ones have 0.15 to 0.4 of it, and some lie between.", "The hybrid's gaps of these glasses can miss those of real films by about 2 eV either way. Silica's is 9.9 eV against a measured 8.9 (Afanas'ev and Stesmans, 2000).", "The quick quench leaves defects in some films, such as molecules of water, or silicon with under four anions."], "this_stack": {"electron_barrier_ev": 1.022, "hole_barrier_ev": 2.694, "r2scan_gap_at_one_k_point_ev": 0.218}, "mean_of_all_stacks": {"electron_barrier_ev": 2.381, "hole_barrier_ev": 1.336, "percent_with_a_gap": 68.75}, "partly_crystallised": false, "strongest_bragg_peak_of_the_cations": 0.223, "closest_pair_across_without_hydrogen": {"atoms": "Se–Si", "angstrom": 2.64}, "hydrogens_on_no_anion": 0, "oxygens_with_two_or_more_hydrogens": 0, "silicons_with_under_four_anions": 4, "quench_ps": 14.1, "structure_from_learned_potential": {"lattice_angstrom": [[11.46, 0.0, 0.0], [-5.73, 9.924, 0.0], [0.0, 0.0, 26.562]], "sites_fractional": [["Mo", 0.1961, 0.6681, 0.0555], ["Se", 0.8654, 0.3345, 0.9943], ["Se", 0.861, 0.3327, 0.1183], ["Mo", 0.3636, 0.0007, 0.0544], ["Se", 0.0286, 0.6654, 0.9934], ["Se", 0.0302, 0.6691, 0.1179], ["Mo", 0.1957, 0.1672, 0.0548], ["Se", 0.8618, 0.8325, 0.9928], ["Se", 0.8644, 0.8353, 0.1178], ["Mo", 0.3647, 0.5024, 0.0564], ["Se", 0.0286, 0.1685, 0.993], ["Se", 0.0277, 0.1649, 0.1168], ["Mo", 0.5297, 0.8333, 0.0556], ["Se", 0.1965, 0.5004, 0.9942], ["Se", 0.1971, 0.5027, 0.1181], ["Mo", 0.5315, 0.3347, 0.0548], ["Se", 0.1978, 0.002, 0.9926], ["Se", 0.1973, 0.002, 0.1173], ["Mo", 0.6965, 0.668, 0.0566], ["Se", 0.3638, 0.3355, 0.9935], ["Se", 0.3637, 0.3327, 0.1173], ["Mo", 0.8613, 0.9991, 0.0547], ["Se", 0.531, 0.6678, 0.9943], ["Se", 0.5302, 0.6683, 0.119], ["Mo", 0.6968, 0.1668, 0.0546], ["Se", 0.3628, 0.8325, 0.9926], ["Se", 0.3634, 0.8357, 0.1174], ["Mo", 0.8629, 0.5005, 0.0564], ["Se", 0.5312, 0.1678, 0.9921], ["Se", 0.5302, 0.1671, 0.1153], ["Mo", 0.0299, 0.8344, 0.0549], ["Se", 0.6981, 0.5031, 0.9938], ["Se", 0.6948, 0.4991, 0.1184], ["Mo", 0.0293, 0.334, 0.0565], ["Se", 0.6946, 0.9987, 0.9922], ["Se", 0.6958, 0.0007, 0.1167], ["O", 0.4123, 0.3578, 0.419], ["Si", 0.5044, 0.6889, 0.4021], ["O", 0.3725, 0.1077, 0.8759], ["Si", 0.2626, 0.9807, 0.5722], ["O", 0.9923, 0.9591, 0.6384], ["N", 0.7374, 0.0003, 0.6392], ["O", 0.793, 0.8044, 0.8553], ["Ba", 0.794, 0.6348, 0.5786], ["Si", 0.9726, 0.9086, 0.369], ["Si", 0.6437, 0.7125, 0.8348], ["O", 0.9412, 0.4753, 0.5627], ["Si", 0.0775, 0.1911, 0.4201], ["O", 0.7256, 0.9321, 0.2344], ["N", 0.2976, 0.9849, 0.2842], ["Si", 0.7844, 0.273, 0.8517], ["O", 0.1704, 0.7045, 0.427], ["O", 0.9915, 0.8015, 0.7096], ["O", 0.1116, 0.9088, 0.3555], ["Si", 0.5881, 0.319, 0.485], ["O", 0.0081, 0.239, 0.2866], ["Ba", 0.8619, 0.2838, 0.3462], ["Si", 0.101, 0.6079, 0.3756], ["Si", 0.4815, 0.2964, 0.3817], ["O", 0.5856, 0.1821, 0.3057], ["N", 0.2094, 0.7532, 0.6994], ["N", 0.1024, 0.5968, 0.839], ["Ba", 0.6497, 0.0608, 0.4528], ["Si", 0.4726, 0.7636, 0.8444], ["O", 0.839, 0.2164, 0.5704], ["O", 0.5655, 0.3992, 0.3395], ["Ba", 0.0153, 0.0472, 0.2413], ["Si", 0.2129, 0.0081, 0.8869], ["O", 0.4902, 0.3377, 0.8267], ["Si", 0.0937, 0.3028, 0.6556], ["O", 0.1856, 0.6758, 0.5979], ["N", 0.2303, 0.3553, 0.6895], ["Ba", 0.0659, 0.3378, 0.523], ["Ba", 0.3862, 0.7421, 0.5261], ["N", 0.5986, 0.6683, 0.4495], ["O", 0.4217, 0.241, 0.5007], ["O", 0.9578, 0.5678, 0.3556], ["O", 0.346, 0.1568, 0.3646], ["N", 0.437, 0.8092, 0.64], ["O", 0.1535, 0.2302, 0.7821], ["Si", 0.2818, 0.8041, 0.643], ["Ba", 0.2432, 0.7259, 0.2422], ["O", 0.3741, 0.5472, 0.3853], ["N", 0.7525, 0.1807, 0.2437], ["Ba", 0.4476, 0.9244, 0.7472], ["O", 0.3042, 0.9209, 0.5253], ["O", 0.3909, 0.1049, 0.7756], ["O", 0.1145, 0.4729, 0.383], ["O", 0.5683, 0.6308, 0.5556], ["O", 0.6265, 0.4775, 0.4959], ["N", 0.6265, 0.9545, 0.5536], ["N", 0.968, 0.5702, 0.7519], ["Si", 0.8167, 0.0576, 0.697], ["N", 0.7017, 0.0132, 0.3308], ["O", 0.7597, 0.7283, 0.6602], ["Ba", 0.9283, 0.0627, 0.8304], ["N", 0.7999, 0.411, 0.8859], ["Si", 0.6726, 0.0171, 0.2694], ["Si", 0.466, 0.1841, 0.8261], ["O", 0.1809, 0.2214, 0.4696], ["N", 0.2972, 0.9568, 0.6294], ["O", 0.5601, 0.4101, 0.7288], ["O", 0.9128, 0.0402, 0.5568], ["Si", 0.7716, 0.7889, 0.4475], ["N", 0.617, 0.1844, 0.8313], ["Ba", 0.2844, 0.3974, 0.8731], ["O", 0.0355, 0.0378, 0.4076], ["O", 0.5089, 0.9582, 0.2553], ["Si", 0.7863, 0.055, 0.5772], ["N", 0.1528, 0.0287, 0.5568], ["O", 0.6457, 0.59, 0.8026], ["O", 0.0733, 0.4234, 0.6289], ["O", 0.9496, 0.2032, 0.6833], ["O", 0.0627, 0.4771, 0.2431], ["N", 0.1622, 0.5815, 0.8824], ["N", 0.5018, 0.653, 0.8729], ["Ba", 0.8989, 0.6635, 0.8394], ["N", 0.8738, 0.9013, 0.3228], ["Si", 0.546, 0.5635, 0.5018], ["Si", 0.027, 0.4894, 0.7867], ["O", 0.5154, 0.1879, 0.2233], ["O", 0.7208, 0.0718, 0.7361], ["Si", 0.5798, 0.914, 0.6147], ["N", 0.595, 0.8127, 0.7984], ["Si", 0.3205, 0.7975, 0.3957], ["Ba", 0.1103, 0.8958, 0.4696], ["Si", 0.7383, 0.8993, 0.3518], ["Si", 0.1149, 0.3772, 0.2601], ["N", 0.6966, 0.2854, 0.5121], ["Si", 0.8935, 0.8501, 0.6821], ["Si", 0.2761, 0.0025, 0.345], ["O", 0.8454, 0.8002, 0.499], ["O", 0.1346, 0.449, 0.7665], ["O", 0.1721, 0.2886, 0.3753], ["Si", 0.4572, 0.0683, 0.2682], ["Si", 0.0433, 0.6845, 0.7063], ["O", 0.242, 0.7118, 0.3429], ["Ba", 0.4895, 0.5752, 0.6777], ["O", 0.719, 0.3494, 0.6161], ["Si", 0.225, 0.3748, 0.7532], ["O", 0.7678, 0.4232, 0.2519], ["Si", 0.7797, 0.3253, 0.5665], ["O", 0.889, 0.3487, 0.8034], ["N", 0.449, 0.7939, 0.4218], ["O", 0.8252, 0.1747, 0.8774], ["O", 0.1784, 0.3188, 0.2172], ["N", 0.3756, 0.8285, 0.8426], ["O", 0.6071, 0.7405, 0.3525], ["Si", 0.2332, 0.4454, 0.3599], ["Ba", 0.2351, 0.108, 0.7103], ["O", 0.1295, 0.0821, 0.8834], ["Si", 0.2206, 0.7521, 0.8674], ["Ba", 0.7614, 0.6067, 0.3206], ["Si", 0.3445, 0.3108, 0.473], ["Si", 0.5135, 0.4475, 0.7807], ["O", 0.5796, 0.2741, 0.4241], ["Si", 0.0415, 0.5421, 0.6127], ["O", 0.8788, 0.7742, 0.4058], ["Si", 0.663, 0.2604, 0.2518], ["O", 0.8694, 0.9539, 0.7187], ["O", 0.3777, 0.4533, 0.5], ["O", 0.7634, 0.9138, 0.4164], ["O", 0.9671, 0.5939, 0.6516], ["O", 0.1063, 0.2173, 0.6064], ["Ba", 0.7382, 0.3405, 0.7137], ["Si", 0.0456, 0.0565, 0.589], ["O", 0.2434, 0.466, 0.2998], ["O", 0.343, 0.9475, 0.3886], ["O", 0.9584, 0.2156, 0.437], ["N", 0.1499, 0.844, 0.8821], ["N", 0.3839, 0.4745, 0.7746], ["H", 0.2429, 0.3758, 0.1922], ["H", 0.8589, 0.4426, 0.2423], ["H", 0.7002, 0.9268, 0.199], ["H", 0.828, 0.2087, 0.2185], ["H", 0.7199, 0.3832, 0.9093], ["H", 0.6587, 0.9034, 0.7824], ["H", 0.8815, 0.446, 0.9092], ["H", 0.5892, 0.0876, 0.8412]]}, "structure_after_r2scan": {"lattice_angstrom": [[11.46, 0.0, 0.0], [-5.73, 9.924, 0.0], [0.0, 0.0, 26.562]], "sites_fractional": [["Mo", 0.2504, 0.6821, 0.0581], ["Se", 0.9239, 0.3517, 0.9942], ["Se", 0.9175, 0.3467, 0.1216], ["Mo", 0.4046, 0.0198, 0.0569], ["Se", 0.0836, 0.6788, 0.9955], ["Se", 0.083, 0.6823, 0.1204], ["Mo", 0.2537, 0.176, 0.0571], ["Se", 0.9168, 0.845, 0.9937], ["Se", 0.9201, 0.8509, 0.1216], ["Mo", 0.4212, 0.5171, 0.0585], ["Se", 0.0863, 0.1842, 0.9953], ["Se", 0.0837, 0.1775, 0.1176], ["Mo", 0.5881, 0.8347, 0.0574], ["Se", 0.2532, 0.5182, 0.9958], ["Se", 0.2533, 0.5177, 0.1208], ["Mo", 0.5826, 0.3453, 0.057], ["Se", 0.2445, 0.0126, 0.992], ["Se", 0.2442, 0.0129, 0.1236], ["Mo", 0.7461, 0.6857, 0.0583], ["Se", 0.4187, 0.3492, 0.9944], ["Se", 0.4193, 0.3469, 0.1205], ["Mo", 0.9164, 0.0102, 0.0559], ["Se", 0.5829, 0.6749, 0.9924], ["Se", 0.5822, 0.6766, 0.1244], ["Mo", 0.7589, 0.1856, 0.0559], ["Se", 0.421, 0.8519, 0.9969], ["Se", 0.4222, 0.8542, 0.1187], ["Mo", 0.9189, 0.5119, 0.0584], ["Se", 0.5846, 0.179, 0.9946], ["Se", 0.588, 0.1801, 0.1169], ["Mo", 0.0857, 0.8502, 0.0576], ["Se", 0.7514, 0.5178, 0.9966], ["Se", 0.7488, 0.5148, 0.1197], ["Mo", 0.0843, 0.3518, 0.0581], ["Se", 0.7494, 0.0108, 0.9942], ["Se", 0.7519, 0.0141, 0.1179], ["O", 0.3913, 0.3523, 0.4215], ["Si", 0.4861, 0.6888, 0.4032], ["O", 0.3741, 0.1061, 0.8832], ["Si", 0.2522, 0.984, 0.5694], ["O", 0.9757, 0.9656, 0.637], ["N", 0.7273, 0.0046, 0.6369], ["O", 0.7975, 0.7855, 0.8322], ["Ba", 0.7728, 0.6345, 0.583], ["Si", 0.9539, 0.9077, 0.3709], ["Si", 0.6438, 0.691, 0.8183], ["O", 0.9289, 0.4832, 0.5626], ["Si", 0.056, 0.1858, 0.4245], ["O", 0.6985, 0.9196, 0.2384], ["N", 0.2735, 0.9819, 0.2855], ["Si", 0.7681, 0.2581, 0.8464], ["O", 0.1526, 0.699, 0.4236], ["O", 0.9863, 0.8115, 0.7069], ["O", 0.0932, 0.9059, 0.3599], ["Si", 0.5704, 0.3193, 0.4873], ["O", 0.9991, 0.241, 0.2848], ["Ba", 0.849, 0.2897, 0.3394], ["Si", 0.0881, 0.6094, 0.3701], ["Si", 0.4624, 0.2929, 0.3843], ["O", 0.5644, 0.182, 0.303], ["N", 0.2028, 0.763, 0.697], ["N", 0.0831, 0.5827, 0.8435], ["Ba", 0.6393, 0.0686, 0.4506], ["Si", 0.4699, 0.738, 0.8337], ["O", 0.8282, 0.225, 0.571], ["O", 0.5533, 0.3991, 0.3439], ["Ba", 0.995, 0.0473, 0.2362], ["Si", 0.2166, 0.992, 0.8931], ["O", 0.4699, 0.3265, 0.8277], ["Si", 0.0871, 0.3108, 0.6538], ["O", 0.1719, 0.6846, 0.5956], ["N", 0.2222, 0.3694, 0.6887], ["Ba", 0.057, 0.349, 0.524], ["Ba", 0.3762, 0.7453, 0.5259], ["N", 0.5797, 0.6687, 0.4507], ["O", 0.4055, 0.2428, 0.5047], ["O", 0.9453, 0.5728, 0.35], ["O", 0.3273, 0.1561, 0.3649], ["N", 0.4256, 0.8097, 0.6354], ["O", 0.1338, 0.2172, 0.7751], ["Si", 0.274, 0.8118, 0.6408], ["Ba", 0.244, 0.7274, 0.2322], ["O", 0.3517, 0.5451, 0.3912], ["N", 0.73, 0.1736, 0.2427], ["Ba", 0.4422, 0.935, 0.7492], ["O", 0.2887, 0.9205, 0.522], ["O", 0.355, 0.0841, 0.7831], ["O", 0.0957, 0.471, 0.3773], ["O", 0.5515, 0.6354, 0.5561], ["O", 0.609, 0.4783, 0.4971], ["N", 0.6178, 0.9623, 0.5512], ["N", 0.9653, 0.5828, 0.754], ["Si", 0.8069, 0.0663, 0.6947], ["N", 0.6838, 0.0141, 0.3321], ["O", 0.7472, 0.733, 0.6627], ["Ba", 0.9316, 0.0471, 0.8292], ["N", 0.7848, 0.3809, 0.8899], ["Si", 0.6496, 0.0118, 0.2706], ["Si", 0.4469, 0.1729, 0.8293], ["O", 0.1621, 0.221, 0.4735], ["N", 0.2986, 0.9676, 0.6257], ["O", 0.497, 0.354, 0.726], ["O", 0.9056, 0.0523, 0.5548], ["Si", 0.7518, 0.7872, 0.4482], ["N", 0.5985, 0.173, 0.8275], ["Ba", 0.2836, 0.4029, 0.8785], ["O", 0.0161, 0.0327, 0.4119], ["O", 0.4861, 0.953, 0.2583], ["Si", 0.7772, 0.0634, 0.5758], ["N", 0.1368, 0.026, 0.5556], ["O", 0.6278, 0.5611, 0.7857], ["O", 0.0655, 0.43, 0.6251], ["O", 0.9426, 0.2076, 0.6797], ["O", 0.0802, 0.487, 0.2449], ["N", 0.1657, 0.5616, 0.8847], ["N", 0.5204, 0.6459, 0.864], ["Ba", 0.9025, 0.6594, 0.8703], ["N", 0.8571, 0.9027, 0.3244], ["Si", 0.5288, 0.5644, 0.5031], ["Si", 0.0144, 0.493, 0.7891], ["O", 0.487, 0.1736, 0.2204], ["O", 0.708, 0.083, 0.7311], ["Si", 0.5707, 0.9174, 0.6122], ["N", 0.5785, 0.7809, 0.7818], ["Si", 0.3051, 0.797, 0.3942], ["Ba", 0.0785, 0.8723, 0.4717], ["Si", 0.7201, 0.8989, 0.3525], ["Si", 0.1195, 0.3777, 0.2611], ["N", 0.6844, 0.2898, 0.5123], ["Si", 0.8842, 0.8576, 0.6825], ["Si", 0.256, 0.0006, 0.3464], ["O", 0.8255, 0.7982, 0.4998], ["O", 0.1109, 0.4386, 0.7669], ["O", 0.1497, 0.2839, 0.38], ["Si", 0.4316, 0.0629, 0.2682], ["Si", 0.0371, 0.6939, 0.7081], ["O", 0.2329, 0.7142, 0.3402], ["Ba", 0.4764, 0.6011, 0.6898], ["O", 0.7071, 0.3605, 0.6156], ["Si", 0.2036, 0.3692, 0.7531], ["O", 0.7348, 0.4144, 0.2471], ["Si", 0.7685, 0.3332, 0.5668], ["O", 0.8653, 0.3533, 0.7998], ["N", 0.4344, 0.7973, 0.4217], ["O", 0.8092, 0.1531, 0.8651], ["O", 0.1817, 0.3149, 0.2198], ["N", 0.3721, 0.8027, 0.8359], ["O", 0.5875, 0.7392, 0.3532], ["Si", 0.2178, 0.4395, 0.3621], ["Ba", 0.2461, 0.1279, 0.7086], ["O", 0.1166, 0.0467, 0.8852], ["Si", 0.2222, 0.7281, 0.8669], ["Ba", 0.7383, 0.6062, 0.3166], ["Si", 0.326, 0.309, 0.4761], ["Si", 0.4808, 0.4196, 0.7776], ["O", 0.556, 0.2666, 0.4271], ["Si", 0.031, 0.5496, 0.6128], ["O", 0.8563, 0.7699, 0.4064], ["Si", 0.6359, 0.2502, 0.2474], ["O", 0.8543, 0.9597, 0.7179], ["O", 0.3605, 0.4539, 0.5015], ["O", 0.7444, 0.9122, 0.4172], ["O", 0.9573, 0.5967, 0.6532], ["O", 0.1026, 0.225, 0.6045], ["Ba", 0.7293, 0.3586, 0.7172], ["Si", 0.035, 0.0626, 0.5879], ["O", 0.2452, 0.453, 0.3029], ["O", 0.3262, 0.9467, 0.3887], ["O", 0.9375, 0.2123, 0.441], ["N", 0.17, 0.832, 0.8882], ["N", 0.3614, 0.4638, 0.7774], ["H", 0.2532, 0.3698, 0.1966], ["H", 0.8167, 0.4426, 0.2277], ["H", 0.6678, 0.9012, 0.2036], ["H", 0.7996, 0.1962, 0.2154], ["H", 0.7079, 0.3431, 0.9151], ["H", 0.6479, 0.8754, 0.7703], ["H", 0.8705, 0.4082, 0.91], ["H", 0.5729, 0.0775, 0.8391]]}, "definitions": "The barrier for holes is the channel's valence edge less the insulator's, and that for electrons is the insulator's conduction edge less the channel's. By our own rule, the glass's valence edge passes over one filled level for every 20 anions, which in oxides usually puts it 0.2 to 0.7 eV under the highest, and with nitrogen can put it further. Its conduction edge passes over up to as many empty levels that are spread over fewer than ten atoms.", "run_times": ["r²SCAN and HSE06 on the channel in our DFT code, 2 runs (3 to 12 atoms): 10 to 58 s each on 16 vCPUs (AMD EPYC).", "melt, quench and vibrations of the glass with PET-MAD, 6 runs (114 atoms): 2,363 to 2,524 s each on 4 vCPUs (AMD EPYC).", "r²SCAN relaxation of the glass in our DFT code, 6 runs (114 atoms): 222 to 1,171 s each on 16 vCPUs (AMD EPYC, Intel Xeon).", "levels of the glass in our DFT code, once with HSE06 and twice with dielectric-dependent PBE0, 6 runs (114 atoms): 201 to 452 s each on 16 vCPUs (AMD EPYC).", "melt and quench of the film with PET-MAD, 16 runs (143 atoms): 2,017 to 3,082 s each on 4 vCPUs (AMD EPYC).", "relaxation of the sheet on the film with PET-MAD and D3, 16 runs (179 atoms): 481 to 896 s each on 4 vCPUs (AMD EPYC).", "r²SCAN+rVV10 relaxation of the stack in our DFT code, 16 runs (179 atoms): 82 to 290 s each on 16 vCPUs (AMD EPYC, Intel Xeon)."]}